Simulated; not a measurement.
{"formula": "Ag3TaS4", "space_group": "P-43m", "property": "Seebeck coefficient against doping and temperature", "of": {"carriers": "electrons"}, "method": {"name": "Boltzmann equation at a constant relaxation time, on r²SCAN's bands with spin–orbit coupling and without rVV10", "program": "The DFT code and BoltzTraP2 26.3.1", "known_error": "In our only tests with gaps over 1 eV in r²SCAN, on three oxides and TiCoSb, whose gaps reach 2.2 eV, it fell short of all 14 measured coefficients, typically by a third."}, "notes": ["BoltzTraP2 interpolated the bands from 58 k-points that symmetry leaves distinct, and misses further points near the edges by about 1 meV.", "Each mass is that of one parabolic band with as many electrons and the same conductivity or Seebeck coefficient.", "While one sign of carrier conducts, the coefficient depends on how the relaxation time changes with energy, and not on its length. The second set of values has scattering in proportion to the density of states, which in doped crystals missed measurements by more, nearly always falling short, and sometimes had the wrong sign.", "The highest power factor is sought among the dopings of 10¹⁷ to 10²¹ per cm³ that give the coefficient the carriers' own sign, and leave the Fermi level within 0.5 eV of the gap.", "Doping only moves the Fermi level in the static crystal's bands, which is crude at 10²¹ per cm³. Phonon drag and polarons are left out, and whether the crystal can be so doped or so heated isn't calculated.", "The remaining notes are on the crystal's structure and ground state.", "r²SCAN+rVV10 puts Cu's and Ag's filled d levels too high, so such a compound's gap is typically 0.6 to 1.1 eV too narrow, and can close."], "structure": {"cell": {"a": 6.015}, "sites": [["Ag", "3c", 0, 0.5, 0.5], ["Ta", "1b", 0.5, 0.5, 0.5], ["S", "4e", 0.2762, 0.2762, 0.2762]], "relaxed_in": "r²SCAN+rVV10", "starting_structure": "a calculated one, made by putting other elements into a structure from the Materials Project or the Crystallography Open Database and relaxing it with the learned potential PET-OMat"}, "values": {"net_doping_per_cm3": [1e+18, 1e+19, 1e+20, 1e+21], "seebeck_coefficient_microvolt_per_K": {"300 K": [-482, -296, -173, -75], "600 K": [-660, -463, -278, -112], "900 K": [-722, -524, -329, -142]}, "seebeck_coefficient_with_scattering_by_density_of_states_microvolt_per_K": {"300 K": [-376, -186, -25, -28], "600 K": [-517, -320, -135, -26], "900 K": [-604, -406, -213, -56]}, "conductivity_over_relaxation_time_1e18_per_ohm_m_s": {"300 K": [0.036, 0.34, 2.7, 17], "600 K": [0.02, 0.2, 1.9, 14], "900 K": [0.014, 0.13, 1.3, 10]}, "fermi_level_above_the_conduction_band_bottom_eV": {"300 K": [-0.07, -0.01, 0.07, 0.18], "600 K": [-0.24, -0.12, 0.0, 0.15], "900 K": [-0.45, -0.27, -0.09, 0.11]}, "conductivity_mass_in_electron_masses": {"300 K": [0.79, 0.82, 1.1, 1.6], "600 K": [1.4, 1.4, 1.5, 2.0], "900 K": [2.1, 2.1, 2.2, 2.7]}, "seebeck_mass_in_electron_masses": {"300 K": [0.92, 0.98, 1.6, 2.6], "600 K": [1.8, 1.8, 2.0, 2.1], "900 K": [2.0, 2.0, 2.0, 1.9]}, "highest_power_factor_over_relaxation_time_1e10_W_per_m_K2_s": {"300 K": 13, "600 K": 21, "900 K": 23}, "doping_at_that_power_factor_per_cm3": {"300 K": 4e+20, "600 K": 5e+20, "900 K": 6e+20}, "seebeck_coefficient_at_that_power_factor_microvolt_per_K": {"300 K": -118, "600 K": -168, "900 K": -188}, "gap_of_these_bands_eV": 2.04}, "ground_state": {"method": "r²SCAN+rVV10", "program": "dft", "energy_above_hull_meV_per_atom": 34, "magnetic_order": "none"}, "notes_on_the_results": {"notes": ["The bands have a gap of 2.04 eV, against a gap of 2.09 eV without spin–orbit coupling.", "Within 0.3 eV of their bottom, the conduction bands have minima at Γ (one valley) and at X (3 valleys, 0.10 eV higher). Valleys with a barrier of under 15 meV between them count as one."]}, "run_times": {"this_property": ["r²SCAN single point, 2 runs (8 atoms): 7 s (54 k-points) and 8 s (256 k-points) on 4 vCPUs (AMD EPYC).", "r²SCAN single point with band energies, 3 runs (8 atoms, 54 k-points): from 7 s (bands at 6 k-points) to 11 s (bands at 4 k-points) on 4 vCPUs, summing to 26 s.", "r²SCAN+SOC single point with band energies, 2 runs (8 atoms, 54 k-points): 8 s (bands at 19 k-points) and 25 s (bands at 77 k-points) on 16 vCPUs (Intel Xeon).", "r²SCAN+SOC single point with band energies (8 atoms, 54 k-points, bands at 2 k-points): 16 s on 4 vCPUs (Intel Xeon).", "BoltzTraP2, band interpolation and Boltzmann transport (8 atoms, 18 bands, 58 irreducible k-points): 5 s on 4 vCPUs (Intel Xeon).", "BoltzTraP2, band interpolation and search for valleys (8 atoms, 18 bands, 58 irreducible k-points): 2 s on 4 vCPUs (Intel Xeon).", "Together these used 13 vCPU-minutes."]}}